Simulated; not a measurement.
{"formula": "Sc3RuRh2Ge3", "space_group": "Amm2", "property": "electric field gradients and quadrupole couplings", "method": {"name": "r²SCAN", "program": "dft", "known_error": "In our tests on 74 crystals, 83 quadrupole couplings of various elements lay typically 10% from the measured ones, and within 25% four times in five, though small ones can be far off."}, "notes": ["The gradients are for atoms at rest. Vzz is the tensor's principal value of largest size. A coupling is the size of eQVzz/h, for the isotope's tabulated quadrupole moment Q (Stone, IAEA, INDC(NDS)-0833, 2021). A site's number counts its element's sites in the structure's order."], "caution": "Some of these results are doubtful; see the notes after them.", "structure": {"cell": {"a": 3.73, "b": 11.643, "c": 6.771}, "sites": [["Sc", "2a", 0, 0, 0], ["Sc", "4d", 0, 0.2057, 0.3757], ["Ru", "2b", 0.5, 0, 0.341], ["Rh", "4e", 0.5, 0.123, 0.7075], ["Ge", "2a", 0, 0, 0.5847], ["Ge", "4e", 0.5, 0.1667, 0.084]], "relaxed_in": "r²SCAN", "starting_structure": "a calculated one from the Open Quantum Materials Database"}, "values": {"sites": {"Sc1": {"Vzz_1e21_V_per_m2": -0.79, "asymmetry": 0.14, "Vzz_axis": "along c (towards a neighbouring Ge)", "isotope": "45Sc", "quadrupole_coupling_size_MHz": 4.2, "highest_NQR_line_MHz": 0.898}, "Sc2": {"Vzz_1e21_V_per_m2": -0.84, "asymmetry": 0.09, "Vzz_axis": "at 89° to its shortest bond (to Ge)", "isotope": "45Sc", "quadrupole_coupling_size_MHz": 4.47, "highest_NQR_line_MHz": 0.956}, "Ru": {"Vzz_1e21_V_per_m2": 6.92, "asymmetry": 0.26, "isotope": "101Ru", "quadrupole_coupling_size_MHz": 77.0, "highest_NQR_line_MHz": 22.8}, "Rh": {"Vzz_1e21_V_per_m2": 3.79, "asymmetry": 0.9}, "Ge1": {"Vzz_1e21_V_per_m2": -3.76, "asymmetry": 0.5, "isotope": "73Ge", "quadrupole_coupling_size_MHz": 17.8, "highest_NQR_line_MHz": 2.91}, "Ge2": {"Vzz_1e21_V_per_m2": 1.51, "asymmetry": 0.03, "isotope": "73Ge", "quadrupole_coupling_size_MHz": 7.15, "highest_NQR_line_MHz": 1.19}}}, "ground_state": {"method": "r²SCAN", "program": "dft", "energy_above_hull_meV_per_atom": 3, "magnetic_order": "none"}, "notes_on_the_results": {"notes": ["At Ru, Rh, Ge1 and Ge2, a coarser mesh of k-points may change the gradient by up to a quarter, or by 0.04 × 10²¹ V/m² where it is small.", "Where the asymmetry is near 1, Vzz's sign and axis say little."]}, "run_times": {"this_property": ["r²SCAN single point with electric field gradients, 2 runs (9 atoms): 20 s (1,296 k-points) and 35 s (2,688 k-points) on 16 vCPUs (AMD EPYC)."]}}